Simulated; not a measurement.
{"material": "Lu on AlN(0001)", "family": "contacts to nitride semiconductors", "design": {"semiconductor": "AlN", "face": "(0001)", "contact": "Lu"}, "name": "Lu on AlN(0001)", "semiconductor": "AlN", "semiconductor_face": "(0001)", "contact": "Lu", "contact_structure": "hcp", "contact_space_group": "P6_3/mmc", "spin": "none, so any magnetic order is left out", "terminating_element": null, "segregated_element": null, "method": "Periodic cells of alternating semiconductor and contact, each with two interfaces and its own orientation of the contact, which takes the strain. The learned potential PET-MAD chose each cell's endings and arrangement. Our DFT code then relaxed all but the semiconductor's middle in r²SCAN (PAW, 480 eV). That build's own runs of the bulk crystals set its energies and levels against tables of the crystals' lattices, energies of formation and HSE06 band edges. Those tables and the comparison with measurements were made beforehand, with older builds of our DFT code. A barrier joins r²SCAN's Fermi level to the bulk's HSE06 band edges through the electrostatic potential in that middle, with spin–orbit coupling in the valence edge. It is the named face's, and the interface energy is the mean of that face's and the opposite one's. The interface energy is against the bulk semiconductor and the strained contact, whose strain energy is the learned potential's, at the chemical potentials given, which are in the middle of any range that is left free, and against the pure element for any added atoms. That with no reservoir has each cell at the potentials that favour it least, of those that the two crystals allow. A relaxation has settled once its forces are under 0.12 eV/Å and the next step promises under 0.03 eV, or once they are under 0.35 eV/Å and two steps have gained under 0.03 eV.", "check_against_measurements": {"summary": "This method failed its comparison with measurements on such contacts. Against published electron barriers of 13 contacts on GaN and AlN, it was 1.16 eV off (root mean square), though studies of n-type and p-type layers differ by more than that among themselves. Within one study, the difference between two contacts was 1.00 eV off, which is worse than the 0.42 eV of predicting none. AlGaN₂, BN, most compounds and interface energies are unchecked. That comparison came before the search was made to favour stoichiometric faces, and a rerun of most of its cases was still worse than predicting none. The calculated gaps of GaN and AlN are 3.15 and 5.61 eV, against a measured 3.43 (Liu et al., MRS Proceedings) and 6.02 (Physical Review B 82, 075208, 2010). So these values are this method's, and aren't known to be a real contact's.", "properties": {}}, "notes": ["on this polar face the barrier is rough, as the potential's slope in the semiconductor's middle is followed in a straight line to the face", "the 4f electrons of Lu are held in the core, as for a trivalent atom", "every interface is clean and at 0 K; the search lets the outer 3 to 4 Å of each crystal mix, which for a reactive metal can take up most or all of the contact, as that may be only 11 Å thick", "the search is short and can miss the lowest arrangement, and the barriers have no image lowering or band bending", "the k-mesh is shifted to leave out the zone's centre, so states at a band's very edge aren't sampled; a negative barrier means that the Fermi level lies in the band, and its size is rough", "VASP supplied the band edges' small steps from the k-mesh to the true extrema, and the spin–orbit shift", "in choosing the cells, any more or less N than a stoichiometric face has was priced at whichever end of the semiconductor's range of chemical potentials favours it least", "the search could add or remove outer atoms, so the element that meets the contact needn't be the one that usually ends this face"], "caution": "Some of these results are doubtful; see the notes after them.", "electron_barrier_eV": 2.6, "hole_barrier_eV": 3.01, "hse06_band_gap_eV": 5.61, "interface_energy_J_per_m2": 0.3, "interface_energy_with_no_reservoir_J_per_m2": 0.91, "values_are": "means over the cells", "cells_without_a_result": 0, "barrier_standard_error_eV": 0.46, "barrier_standard_error_is": "from these cells' scatter", "chemical_potentials_against_the_elements_eV": {"Al": -1.63, "N": -1.63, "Lu": 0.0}, "cells": [{"contact_face": "(0001)", "contact_strains_percent": [1.9, 1.9], "area_angstrom2": 33.4, "formula": "Al36Lu19N36", "electron_barrier_eV": 3.06, "hole_barrier_eV": 2.55, "interface_energy_J_per_m2": 0.76, "rough_electron_barrier_at_the_opposite_face_eV": 1.59, "k_mesh": [6, 6, 1], "largest_force_eV_per_angstrom": 0.036, "relaxation_settled": true, "thickest_mixed_layer_angstrom": 2.8, "contact_atoms": 19, "contact_atoms_over_3.6_angstrom_from_the_semiconductors": 9, "structure_from_the_learned_potential": {"lattice_angstrom": [[6.212, 0.0, 0.0], [-3.106, 5.38, 0.0], [0.169, -0.795, 39.182]], "species": ["Lu", "Lu", "Lu", "Lu", "Lu", "Lu", "N", "N", "N", "N", "Al", "Al", "Al", "Al", "N", "N", "N", "N", "Al", "Al", "Al", "Al", "N", "N", "N", "N", "Al", "Al", "Al", "Al", "N", "N", "N", "N", "Al", "Al", "Al", "Al", "N", "N", "N", "N", "Al", "Al", "Al", "Al", "N", "N", "N", "N", "Al", "Al", "Al", "Al", "N", "N", "N", "N", "Al", "Al", "Al", "Al", "N", "N", "N", "N", "Al", "Al", "Al", "Al", "N", "N", "N", "N", "Al", "Al", "Al", "Lu", "Lu", "Lu", "Al", "Lu", "Lu", "Lu", "Lu", "Lu", "Lu", "Lu", "Lu", "Lu", "Lu"], "cartesian_positions_angstrom": [[2.675, 0.811, -15.04], [2.656, 4.572, -15.046], [-0.59, 2.675, -15.043], [1.577, 2.674, -12.528], [-1.536, 4.467, -12.325], [4.673, 0.883, -12.109], [-1.556, 2.688, -10.38], [0.002, 5.373, -10.379], [0.002, 0.0, -10.378], [1.554, 2.687, -10.3], [3.088, 1.799, -9.675], [0.02, 1.805, -9.674], [1.555, 4.458, -9.673], [-1.554, 4.481, -9.596], [3.109, 1.79, -7.799], [-0.003, 1.791, -7.799], [1.554, 4.484, -7.797], [-1.553, 4.482, -7.757], [1.553, 2.688, -7.173], [3.115, 0.004, -7.158], [6.202, 0.005, -7.158], [4.658, 2.678, -7.158], [-0.002, 0.0, -5.282], [-1.553, 2.687, -5.282], [3.108, -0.0, -5.282], [1.553, 2.689, -5.29], [1.553, 4.481, -4.667], [3.105, 1.793, -4.667], [-1.553, 4.482, -4.669], [0.001, 1.793, -4.667], [1.553, 4.483, -2.781], [3.106, 1.793, -2.781], [-1.553, 4.483, -2.781], [0.0, 1.793, -2.781], [0.0, 0.0, -2.193], [-1.553, 2.69, -2.193], [3.106, 0.0, -2.193], [1.553, 2.69, -2.193], [0.0, 0.0, -0.294], [-1.553, 2.69, -0.294], [3.106, 0.0, -0.294], [1.553, 2.69, -0.294], [1.553, 4.483, 0.294], [3.106, 1.793, 0.294], [-1.553, 4.483, 0.294], [0.0, 1.793, 0.294], [1.553, 4.483, 2.193], [3.106, 1.793, 2.193], [-1.553, 4.483, 2.193], [0.0, 1.793, 2.193], [0.0, 0.0, 2.781], [-1.553, 2.69, 2.781], [3.106, 0.0, 2.781], [1.553, 2.69, 2.781], [-0.003, 0.003, 4.688], [-1.551, 2.688, 4.69], [3.107, 0.0, 4.69], [1.554, 2.689, 4.686], [1.554, 4.48, 5.265], [3.105, 1.795, 5.263], [-1.556, 4.484, 5.259], [0.004, 1.795, 5.267], [-1.562, 4.488, 7.159], [3.104, 1.797, 7.176], [1.554, 4.472, 7.18], [0.012, 1.801, 7.186], [-0.01, 5.374, 7.73], [-1.552, 2.702, 7.736], [6.211, 0.001, 7.752], [1.563, 2.689, 7.753], [3.134, 0.016, 9.606], [4.659, 2.652, 9.622], [6.128, 0.046, 9.644], [1.581, 2.686, 9.759], [1.522, 4.527, 10.215], [3.18, 1.745, 10.226], [-0.037, 1.8, 10.222], [-1.587, 4.508, 10.729], [1.684, 2.563, 12.656], [4.852, 2.21, 13.263], [-2.863, 5.004, 13.597], [0.086, 5.092, 13.597], [1.705, 1.889, 15.871], [4.93, 0.101, 16.181], [-1.389, 3.646, 16.17], [2.771, 3.633, 18.788], [2.759, 0.126, 18.739], [-0.269, 1.886, 18.793], [4.851, 0.094, 21.427], [1.755, 1.88, 21.513], [-1.35, 3.686, 21.436]]}, "structure_relaxed_in_r2scan": {"lattice_angstrom": [[6.212, 0.0, 0.0], [-3.106, 5.38, 0.0], [0.137, -0.775, 39.198]], "species": ["Lu", "Lu", "Lu", "Lu", "Lu", "Lu", "N", "N", "N", "N", "Al", "Al", "Al", "Al", "N", "N", "N", "N", "Al", "Al", "Al", "Al", "N", "N", "N", "N", "Al", "Al", "Al", "Al", "N", "N", "N", "N", "Al", "Al", "Al", "Al", "N", "N", "N", "N", "Al", "Al", "Al", "Al", "N", "N", "N", "N", "Al", "Al", "Al", "Al", "N", "N", "N", "N", "Al", "Al", "Al", "Al", "N", "N", "N", "N", "Al", "Al", "Al", "Al", "N", "N", "N", "N", "Al", "Al", "Al", "Lu", "Lu", "Lu", "Al", "Lu", "Lu", "Lu", "Lu", "Lu", "Lu", "Lu", "Lu", "Lu", "Lu"], "cartesian_positions_angstrom": [[2.634, 0.846, -15.008], [2.606, 4.524, -15.02], [-0.565, 2.658, -15.015], [1.568, 2.686, -12.447], [-1.534, 4.478, -12.333], [4.671, 0.893, -12.104], [-1.559, 2.692, -10.336], [0.001, 5.373, -10.337], [0.002, 0.006, -10.337], [1.554, 2.69, -10.251], [3.091, 1.797, -9.676], [0.012, 1.806, -9.675], [1.556, 4.467, -9.675], [-1.555, 4.484, -9.604], [3.108, 1.79, -7.772], [-0.004, 1.794, -7.772], [1.554, 4.486, -7.771], [-1.554, 4.483, -7.742], [1.553, 2.69, -7.181], [3.114, 0.004, -7.167], [6.204, 0.006, -7.167], [4.658, 2.681, -7.166], [-0.001, 0.001, -5.274], [-1.553, 2.689, -5.273], [3.107, 0.0, -5.274], [1.553, 2.69, -5.28], [1.553, 4.482, -4.676], [3.105, 1.794, -4.676], [-1.553, 4.483, -4.677], [0.001, 1.794, -4.676], [1.553, 4.483, -2.781], [3.106, 1.793, -2.781], [-1.553, 4.483, -2.781], [0.0, 1.793, -2.781], [0.0, 0.0, -2.193], [-1.553, 2.69, -2.193], [3.106, 0.0, -2.193], [1.553, 2.69, -2.193], [0.0, 0.0, -0.294], [-1.553, 2.69, -0.294], [3.106, 0.0, -0.294], [1.553, 2.69, -0.294], [1.553, 4.483, 0.294], [3.106, 1.793, 0.294], [-1.553, 4.483, 0.294], [0.0, 1.793, 0.294], [1.553, 4.483, 2.193], [3.106, 1.793, 2.193], [-1.553, 4.483, 2.193], [0.0, 1.793, 2.193], [0.0, 0.0, 2.781], [-1.553, 2.69, 2.781], [3.106, 0.0, 2.781], [1.553, 2.69, 2.781], [0.001, 0.001, 4.676], [-1.549, 2.688, 4.677], [3.108, -0.002, 4.678], [1.557, 2.688, 4.671], [1.557, 4.478, 5.274], [3.108, 1.794, 5.272], [-1.554, 4.482, 5.275], [0.008, 1.795, 5.276], [-1.558, 4.482, 7.168], [3.108, 1.794, 7.166], [1.558, 4.47, 7.169], [0.018, 1.8, 7.174], [0.001, 5.374, 7.751], [-1.545, 2.688, 7.763], [6.209, 0.004, 7.772], [1.57, 2.687, 7.782], [3.153, 0.022, 9.614], [4.671, 2.625, 9.633], [6.128, 0.054, 9.643], [1.593, 2.687, 9.745], [1.533, 4.524, 10.262], [3.175, 1.745, 10.278], [-0.01, 1.801, 10.289], [-1.576, 4.493, 10.66], [1.689, 2.66, 12.746], [4.866, 2.27, 13.26], [-2.947, 5.102, 13.451], [-0.03, 5.204, 13.521], [1.598, 1.853, 15.949], [4.84, 0.054, 16.131], [-1.491, 3.632, 16.179], [2.701, 3.657, 18.836], [2.687, 0.11, 18.753], [-0.369, 1.892, 18.818], [4.793, 0.104, 21.462], [1.706, 1.889, 21.557], [-1.399, 3.699, 21.487]]}}, {"contact_face": "(0001)", "contact_strains_percent": [0.1, 0.1], "area_angstrom2": 75.2, "formula": "Al81Lu49N88", "electron_barrier_eV": 2.14, "hole_barrier_eV": 3.46, "interface_energy_J_per_m2": -0.16, "rough_electron_barrier_at_the_opposite_face_eV": 1.82, "k_mesh": [4, 4, 1], "largest_force_eV_per_angstrom": 0.108, "relaxation_settled": true, "thickest_mixed_layer_angstrom": 0.0, "contact_atoms": 49, "contact_atoms_over_3.6_angstrom_from_the_semiconductors": 35, "structure_from_the_learned_potential": {"lattice_angstrom": [[9.318, 0.0, 0.0], [-4.659, 8.069, 0.0], [0.626, -1.952, 41.993]], "species": ["Lu", "Lu", "Lu", "Lu", "Lu", "Lu", "Lu", "Lu", "Lu", "Lu", "Lu", "Lu", "Lu", "Lu", "N", "N", "N", "N", "N", "N", "N", "N", "N", "Al", "Al", "Al", "Al", "Al", "Al", "Al", "Al", "Al", "N", "N", "N", "N", "N", "N", "N", "N", "N", "Al", "Al", "Al", "Al", "Al", "Al", "Al", "Al", "Al", "N", "N", "N", "N", "N", "N", "N", "N", "N", "Al", "Al", "Al", "Al", "Al", "Al", "Al", "Al", "Al", "N", "N", "N", "N", "N", "N", "N", "N", "N", "Al", "Al", "Al", "Al", "Al", "Al", "Al", "Al", "Al", "N", "N", "N", "N", "N", "N", "N", "N", "N", "Al", "Al", "Al", "Al", "Al", "Al", "Al", "Al", "Al", "N", "N", "N", "N", "N", "N", "N", "N", "N", "Al", "Al", "Al", "Al", "Al", "Al", "Al", "Al", "Al", "N", "N", "N", "N", "N", "N", "N", "N", "N", "Al", "Al", "Al", "Al", "Al", "Al", "Al", "Al", "Al", "N", "N", "N", "N", "N", "N", "N", "N", "N", "Al", "Al", "Al", "Al", "Al", "Al", "Al", "Al", "Al", "Al", "N", "N", "N", "N", "N", "N", "N", "N", "N", "Al", "Al", "Al", "Al", "Al", "Al", "Al", "Al", "N", "N", "N", "N", "N", "N", "N", "Lu", "Lu", "Lu", "Lu", "Lu", "Lu", "Lu", "Lu", "Lu", "Lu", "Lu", "Lu", "Lu", "Lu", "Lu", "Lu", "Lu", "Lu", "Lu", "Lu", "Lu", "Lu", "Lu", "Lu", "Lu", "Lu", "Lu", "Lu", "Lu", "Lu", "Lu", "Lu", "Lu", "Lu", "Lu"], "cartesian_positions_angstrom": [[-0.392, 4.945, -15.101], [2.225, 2.639, -15.088], [2.908, 6.044, -15.092], [5.569, 3.813, -15.065], [8.291, 1.461, -15.058], [4.884, 0.281, -15.063], [-3.081, 7.231, -15.011], [4.291, 2.185, -12.462], [-1.811, 3.329, -12.452], [2.25, 8.039, -12.45], [1.558, 4.517, -12.366], [-1.167, 6.658, -12.232], [4.789, 5.791, -12.224], [1.086, 1.06, -12.213], [0.008, 0.006, -10.38], [0.021, 5.407, -10.384], [3.121, 5.345, -10.381], [1.518, 2.685, -10.378], [6.198, 5.383, -10.376], [-1.55, 8.053, -10.373], [6.263, -0.0, -10.29], [4.634, 2.645, -10.288], [7.74, 2.734, -10.289], [-3.106, 7.171, -9.679], [6.212, 1.794, -9.671], [3.072, 1.777, -9.66], [3.135, 7.142, -9.661], [-1.546, 4.524, -9.659], [-0.061, 1.828, -9.651], [4.654, 4.413, -9.652], [0.066, 7.201, -9.651], [1.553, 4.475, -9.608], [-3.106, 7.172, -7.81], [-0.007, 1.793, -7.789], [3.089, 1.786, -7.791], [3.119, 7.159, -7.792], [4.66, 4.475, -7.789], [-1.549, 4.501, -7.79], [0.006, 7.176, -7.789], [6.212, 1.792, -7.787], [1.553, 4.481, -7.763], [-1.555, 8.065, -7.168], [7.755, 2.698, -7.168], [6.224, 0.003, -7.169], [4.656, 2.676, -7.168], [-3.109, 5.382, -7.167], [-4.656, 8.068, -7.167], [1.545, 2.68, -7.152], [-0.004, 5.389, -7.151], [3.116, 5.376, -7.152], [0.001, -0.0, -5.288], [-1.554, 2.693, -5.286], [-3.108, 5.38, -5.288], [3.105, -0.003, -5.288], [1.55, 2.688, -5.279], [0.0, 5.381, -5.278], [6.216, -0.002, -5.287], [4.656, 2.686, -5.286], [3.107, 5.377, -5.279], [3.108, 7.172, -4.668], [6.211, 1.792, -4.672], [4.66, 4.479, -4.669], [-3.106, 7.172, -4.669], [-0.004, 1.793, -4.669], [-1.554, 4.484, -4.668], [0.002, 7.175, -4.669], [3.105, 1.79, -4.669], [1.553, 4.482, -4.666], [3.106, 7.173, -2.781], [6.212, 1.793, -2.781], [4.659, 4.483, -2.781], [-3.106, 7.173, -2.781], [0.0, 1.793, -2.781], [-1.553, 4.483, -2.781], [0.0, 7.173, -2.781], [3.106, 1.793, -2.781], [1.553, 4.483, -2.781], [0.0, 0.0, -2.193], [-1.553, 2.69, -2.193], [-3.106, 5.38, -2.193], [3.106, 0.0, -2.193], [1.553, 2.69, -2.193], [0.0, 5.38, -2.193], [6.212, 0.0, -2.193], [4.659, 2.69, -2.193], [3.106, 5.38, -2.193], [0.0, 0.0, -0.294], [-1.553, 2.69, -0.294], [-3.106, 5.38, -0.294], [3.106, 0.0, -0.294], [1.553, 2.69, -0.294], [0.0, 5.38, -0.294], [6.212, 0.0, -0.294], [4.659, 2.69, -0.294], [3.106, 5.38, -0.294], [3.106, 7.173, 0.294], [6.212, 1.793, 0.294], [4.659, 4.483, 0.294], [-3.106, 7.173, 0.294], [0.0, 1.793, 0.294], [-1.553, 4.483, 0.294], [0.0, 7.173, 0.294], [3.106, 1.793, 0.294], [1.553, 4.483, 0.294], [3.106, 7.173, 2.193], [6.212, 1.793, 2.193], [4.659, 4.483, 2.193], [-3.106, 7.173, 2.193], [0.0, 1.793, 2.193], [-1.553, 4.483, 2.193], [0.0, 7.173, 2.193], [3.106, 1.793, 2.193], [1.553, 4.483, 2.193], [0.0, 0.0, 2.781], [-1.553, 2.69, 2.781], [-3.106, 5.38, 2.781], [3.106, 0.0, 2.781], [1.553, 2.69, 2.781], [0.0, 5.38, 2.781], [6.212, 0.0, 2.781], [4.659, 2.69, 2.781], [3.106, 5.38, 2.781], [0.012, 0.01, 4.715], [-1.563, 2.691, 4.677], [-3.12, 5.386, 4.715], [3.107, -0.015, 4.715], [1.563, 2.697, 4.69], [0.001, 5.368, 4.69], [6.218, 0.008, 4.677], [4.662, 2.681, 4.677], [3.095, 5.385, 4.69], [3.1, 7.181, 5.25], [6.212, 1.794, 5.278], [4.633, 4.464, 5.246], [-3.106, 7.173, 5.284], [-0.004, 1.826, 5.246], [-1.557, 4.475, 5.25], [0.029, 7.16, 5.247], [3.115, 1.794, 5.25], [1.553, 4.484, 5.28], [4.594, 4.439, 7.146], [0.072, 7.14, 7.146], [-0.005, 1.874, 7.146], [3.125, 1.776, 7.153], [-1.578, 4.477, 7.153], [3.113, 7.2, 7.153], [6.212, 1.794, 7.193], [1.554, 4.484, 7.226], [-3.106, 7.174, 7.313], [6.148, 5.271, 7.67], [-1.425, 8.07, 7.671], [-0.062, 0.113, 7.67], [3.109, 5.424, 7.739], [1.59, 2.668, 7.739], [-0.038, 5.361, 7.74], [4.653, 2.665, 7.799], [7.745, 2.71, 7.799], [6.238, 0.009, 7.799], [-3.106, 7.174, 9.437], [6.013, 5.345, 9.574], [-1.423, 7.916, 9.575], [0.068, 0.192, 9.575], [3.063, 5.497, 9.669], [-0.078, 5.284, 9.67], [1.677, 2.67, 9.67], [4.628, 2.622, 9.718], [7.72, 2.753, 9.718], [6.287, 0.009, 9.719], [1.554, 4.484, 9.99], [0.049, 2.013, 10.318], [4.447, 4.419, 10.318], [-1.768, 4.565, 10.304], [0.163, 7.023, 10.319], [3.144, 1.568, 10.304], [3.284, 7.32, 10.304], [6.212, 1.795, 10.365], [0.18, 2.789, 12.142], [3.704, 4.139, 12.142], [0.773, 6.518, 12.144], [-2.276, 5.13, 12.134], [2.904, 0.84, 12.137], [4.031, 7.472, 12.138], [6.213, 1.793, 12.276], [-3.106, 7.172, 12.626], [-0.353, 4.808, 12.973], [2.223, 2.67, 12.974], [2.786, 5.97, 12.974], [4.829, 0.327, 13.086], [8.174, 1.331, 13.087], [5.63, 3.725, 13.087], [2.847, 0.648, 16.064], [4.225, 7.522, 16.066], [-2.417, 5.279, 16.067], [0.886, 6.401, 16.118], [3.545, 4.101, 16.12], [0.223, 2.946, 16.12], [6.21, 1.794, 16.156], [-0.445, 4.872, 18.78], [2.883, 6.032, 18.782], [4.866, 0.263, 18.78], [2.223, 2.567, 18.78], [-3.107, 7.18, 18.764], [8.216, 1.402, 18.781], [5.555, 3.733, 18.779], [0.217, 2.96, 21.495], [3.55, 4.114, 21.495], [0.885, 6.42, 21.502], [2.88, 0.651, 21.498], [-2.442, 5.267, 21.497], [4.214, 7.569, 21.505], [6.21, 1.806, 21.499], [-0.457, 4.89, 24.215], [2.876, 6.038, 24.225], [4.877, 0.282, 24.222], [2.215, 2.581, 24.194], [-3.106, 7.184, 24.219], [8.209, 1.424, 24.221], [5.55, 3.74, 24.216]]}, "structure_relaxed_in_r2scan": {"lattice_angstrom": [[9.318, 0.0, 0.0], [-4.659, 8.069, 0.0], [0.651, -1.944, 42.076]], "species": ["Lu", "Lu", "Lu", "Lu", "Lu", "Lu", "Lu", "Lu", "Lu", "Lu", "Lu", "Lu", "Lu", "Lu", "N", "N", "N", "N", "N", "N", "N", "N", "N", "Al", "Al", "Al", "Al", "Al", "Al", "Al", "Al", "Al", "N", "N", "N", "N", "N", "N", "N", "N", "N", "Al", "Al", "Al", "Al", "Al", "Al", "Al", "Al", "Al", "N", "N", "N", "N", "N", "N", "N", "N", "N", "Al", "Al", "Al", "Al", "Al", "Al", "Al", "Al", "Al", "N", "N", "N", "N", "N", "N", "N", "N", "N", "Al", "Al", "Al", "Al", "Al", "Al", "Al", "Al", "Al", "N", "N", "N", "N", "N", "N", "N", "N", "N", "Al", "Al", "Al", "Al", "Al", "Al", "Al", "Al", "Al", "N", "N", "N", "N", "N", "N", "N", "N", "N", "Al", "Al", "Al", "Al", "Al", "Al", "Al", "Al", "Al", "N", "N", "N", "N", "N", "N", "N", "N", "N", "Al", "Al", "Al", "Al", "Al", "Al", "Al", "Al", "Al", "N", "N", "N", "N", "N", "N", "N", "N", "N", "Al", "Al", "Al", "Al", "Al", "Al", "Al", "Al", "Al", "Al", "N", "N", "N", "N", "N", "N", "N", "N", "N", "Al", "Al", "Al", "Al", "Al", "Al", "Al", "Al", "N", "N", "N", "N", "N", "N", "N", "Lu", "Lu", "Lu", "Lu", "Lu", "Lu", "Lu", "Lu", "Lu", "Lu", "Lu", "Lu", "Lu", "Lu", "Lu", "Lu", "Lu", "Lu", "Lu", "Lu", "Lu", "Lu", "Lu", "Lu", "Lu", "Lu", "Lu", "Lu", "Lu", "Lu", "Lu", "Lu", "Lu", "Lu", "Lu"], "cartesian_positions_angstrom": [[-0.399, 4.907, -15.061], [2.228, 2.617, -15.056], [2.9, 6.045, -15.055], [5.574, 3.794, -15.036], [8.252, 1.433, -15.04], [4.871, 0.278, -15.04], [-3.085, 7.215, -14.958], [4.302, 2.221, -12.414], [-1.789, 3.3, -12.407], [2.208, 8.036, -12.407], [1.572, 4.524, -12.326], [-1.154, 6.722, -12.227], [4.848, 5.771, -12.216], [1.027, 1.048, -12.217], [0.014, 0.021, -10.327], [0.026, 5.41, -10.332], [3.117, 5.342, -10.333], [1.515, 2.692, -10.329], [6.184, 5.383, -10.319], [-1.539, 8.044, -10.317], [6.275, 0.003, -10.25], [4.628, 2.638, -10.248], [7.734, 2.747, -10.249], [-3.105, 7.175, -9.685], [6.212, 1.796, -9.674], [3.063, 1.769, -9.662], [3.148, 7.143, -9.663], [-1.55, 4.539, -9.66], [-0.06, 1.835, -9.651], [4.649, 4.413, -9.653], [0.069, 7.201, -9.649], [1.551, 4.478, -9.596], [-3.106, 7.174, -7.777], [-0.009, 1.797, -7.759], [3.086, 1.786, -7.762], [3.122, 7.16, -7.763], [4.658, 4.473, -7.759], [-1.55, 4.505, -7.761], [0.01, 7.177, -7.757], [6.213, 1.794, -7.758], [1.553, 4.483, -7.732], [-1.554, 8.064, -7.172], [7.755, 2.702, -7.174], [6.227, 0.004, -7.174], [4.654, 2.676, -7.176], [-3.111, 5.384, -7.173], [-4.654, 8.07, -7.172], [1.545, 2.681, -7.156], [-0.003, 5.39, -7.154], [3.117, 5.377, -7.156], [0.001, 0.002, -5.271], [-1.555, 2.694, -5.271], [-3.108, 5.38, -5.271], [3.106, -0.003, -5.27], [1.551, 2.688, -5.262], [0.0, 5.383, -5.261], [6.218, -0.001, -5.271], [4.656, 2.687, -5.272], [3.107, 5.378, -5.262], [3.109, 7.173, -4.679], [6.211, 1.793, -4.684], [4.66, 4.479, -4.68], [-3.106, 7.172, -4.68], [-0.004, 1.794, -4.68], [-1.554, 4.485, -4.679], [0.003, 7.176, -4.68], [3.106, 1.79, -4.679], [1.553, 4.482, -4.677], [3.106, 7.173, -2.781], [6.212, 1.793, -2.781], [4.659, 4.483, -2.781], [-3.106, 7.173, -2.781], [0.0, 1.793, -2.781], [-1.553, 4.483, -2.781], [0.0, 7.173, -2.781], [3.106, 1.793, -2.781], [1.553, 4.483, -2.781], [0.0, 0.0, -2.193], [-1.553, 2.69, -2.193], [-3.106, 5.38, -2.193], [3.106, 0.0, -2.193], [1.553, 2.69, -2.193], [0.0, 5.38, -2.193], [6.212, 0.0, -2.193], [4.659, 2.69, -2.193], [3.106, 5.38, -2.193], [0.0, 0.0, -0.294], [-1.553, 2.69, -0.294], [-3.106, 5.38, -0.294], [3.106, 0.0, -0.294], [1.553, 2.69, -0.294], [0.0, 5.38, -0.294], [6.212, 0.0, -0.294], [4.659, 2.69, -0.294], [3.106, 5.38, -0.294], [3.106, 7.173, 0.294], [6.212, 1.793, 0.294], [4.659, 4.483, 0.294], [-3.106, 7.173, 0.294], [0.0, 1.793, 0.294], [-1.553, 4.483, 0.294], [0.0, 7.173, 0.294], [3.106, 1.793, 0.294], [1.553, 4.483, 0.294], [3.106, 7.173, 2.193], [6.212, 1.793, 2.193], [4.659, 4.483, 2.193], [-3.106, 7.173, 2.193], [0.0, 1.793, 2.193], [-1.553, 4.483, 2.193], [0.0, 7.173, 2.193], [3.106, 1.793, 2.193], [1.553, 4.483, 2.193], [0.0, 0.0, 2.781], [-1.553, 2.69, 2.781], [-3.106, 5.38, 2.781], [3.106, 0.0, 2.781], [1.553, 2.69, 2.781], [0.0, 5.38, 2.781], [6.212, 0.0, 2.781], [4.659, 2.69, 2.781], [3.106, 5.38, 2.781], [0.01, 0.01, 4.695], [-1.561, 2.691, 4.669], [-3.12, 5.386, 4.695], [3.109, -0.016, 4.695], [1.563, 2.695, 4.675], [-0.002, 5.369, 4.675], [6.218, 0.007, 4.669], [4.66, 2.682, 4.669], [3.097, 5.385, 4.675], [3.104, 7.18, 5.264], [6.211, 1.794, 5.288], [4.635, 4.467, 5.26], [-3.107, 7.174, 5.294], [-0.001, 1.823, 5.261], [-1.559, 4.477, 5.264], [0.026, 7.16, 5.261], [3.112, 1.79, 5.264], [1.552, 4.484, 5.281], [4.594, 4.444, 7.147], [0.065, 7.137, 7.148], [-0.002, 1.869, 7.147], [3.119, 1.771, 7.153], [-1.58, 4.483, 7.153], [3.119, 7.196, 7.153], [6.211, 1.793, 7.188], [1.552, 4.483, 7.18], [-3.106, 7.173, 7.254], [6.145, 5.296, 7.694], [-1.448, 8.055, 7.695], [-0.04, 0.1, 7.694], [3.09, 5.416, 7.772], [1.59, 2.685, 7.772], [-0.024, 5.349, 7.773], [4.649, 2.664, 7.816], [7.746, 2.711, 7.816], [6.238, 0.006, 7.816], [-3.107, 7.173, 9.589], [6.009, 5.344, 9.574], [-1.423, 7.914, 9.576], [0.069, 0.192, 9.574], [3.045, 5.494, 9.67], [-0.068, 5.271, 9.672], [1.68, 2.684, 9.671], [4.629, 2.62, 9.715], [7.717, 2.751, 9.715], [6.286, 0.011, 9.715], [1.553, 4.482, 10.19], [0.052, 2.026, 10.34], [4.429, 4.414, 10.34], [-1.762, 4.565, 10.338], [0.174, 7.01, 10.341], [3.138, 1.573, 10.339], [3.28, 7.313, 10.339], [6.211, 1.794, 10.382], [0.197, 2.826, 12.119], [3.662, 4.14, 12.119], [0.792, 6.486, 12.121], [-2.294, 5.133, 12.133], [2.911, 0.829, 12.134], [4.035, 7.489, 12.134], [6.21, 1.795, 12.266], [-3.107, 7.172, 12.788], [-0.38, 4.811, 13.033], [2.233, 2.645, 13.036], [2.802, 5.992, 13.035], [4.846, 0.311, 13.106], [8.177, 1.353, 13.106], [5.608, 3.717, 13.106], [2.854, 0.644, 16.115], [4.225, 7.53, 16.11], [-2.428, 5.272, 16.107], [0.897, 6.405, 16.162], [3.548, 4.088, 16.165], [0.214, 2.954, 16.164], [6.211, 1.791, 16.181], [-0.446, 4.86, 18.895], [2.881, 6.022, 18.901], [4.868, 0.256, 18.906], [2.222, 2.559, 18.906], [-3.11, 7.171, 18.879], [8.209, 1.395, 18.906], [5.552, 3.718, 18.9], [0.223, 2.963, 21.599], [3.562, 4.118, 21.599], [0.896, 6.418, 21.602], [2.891, 0.649, 21.604], [-2.43, 5.268, 21.594], [4.227, 7.574, 21.607], [6.216, 1.808, 21.6], [-0.436, 4.884, 24.33], [2.894, 6.034, 24.337], [4.902, 0.28, 24.338], [2.237, 2.575, 24.307], [-3.087, 7.176, 24.335], [8.231, 1.421, 24.333], [5.567, 3.737, 24.331]]}}], "notes_on_the_results": {"notes": ["in cell 2 the two interfaces together hold much more N than the semiconductor's formula gives, as the search could add and remove atoms; a real contact with less N to draw on could have another barrier", "in 1 of its 2 cells the two crystals have mixed, so the interface isn't abrupt: the barrier there is that of the mixed layer found, and not of the contact's own crystal and face, and the interface energy includes the heat of that reaction, as far as this thin cell and short search let it go", "the search could add or remove atoms at the chemical potentials given, as if from a reservoir, and the interface energy includes what that gained; had the two crystals been their only source, with pure elements left over, the same cells would give 0.91 J/m², or less if those elements reacted in turn", "the bulk lattices, and any relaxation that isn't's, with its printed forces, are from older builds, which hold a lanthanide's 4f shell in the core by other PAW files: pslibrary's, with an added f projector"]}, "run_times": ["structure search with the learned potential PET-MAD, 2 runs (91 to 218 atoms): 442 to 921 s each on 16 vCPUs (AMD EPYC).", "r²SCAN relaxation in our DFT code, 2 runs (91 to 218 atoms): 601 to 2,222 s each on 16 vCPUs (AMD EPYC).", "r²SCAN single point of a contact's cell in our DFT code (91 atoms): 77 s on 16 vCPUs (AMD EPYC).", "r²SCAN single point of the bulk semiconductor in our DFT code (4 atoms): 5 s on 16 vCPUs (Intel Xeon).", "r²SCAN single points of the bulk references in our DFT code, 2 runs (2 to 4 atoms): 5 to 9 s each on 8 vCPUs (AMD EPYC, Intel Xeon).", "r²SCAN single points of the bulk references in our DFT code, 2 runs (1 to 2 atoms): 4 to 7 s each on 16 vCPUs (AMD EPYC).", "r²SCAN single point of a contact's cell in our DFT code (218 atoms): 108 s on 32 vCPUs (AMD EPYC)."]}